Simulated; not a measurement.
{"formula": "Na3AuGe4", "space_group": "Pmmn", "property": "relaxed structure and formation energy", "method": {"name": "r²SCAN", "program": "dft", "known_error": "On alloys and other crystals with few anions or none in our tests, it missed measured formation enthalpies by 0.05 eV per atom and volumes by 1.5% on average. Its competing phases and elements may have used any of our builds. Put on one zero, their energies agreed within 0.13 meV per atom in nine of ten, but about one magnetic run in fifty ended in another state."}, "notes": ["A learned potential took the relaxation's first steps, and DFT finished it. No distortion of lower symmetry was looked for, except any that an order of spins or orbitals brings, so the crystal may be unstable against one.", "The values with spin–orbit coupling rest on a further run, with no atom moved. All the others leave it out.", "The hull is built from a list of measured and predicted phases of these elements, in the same method. Most of those were relaxed by a learned potential and then loosely by DFT, which in a few left the potential's cell as it was.", "In our tests the cohesive energies of 22 transition metals missed by 0.4 eV per atom on average, and a compound carries its elements' errors in proportion.", "The states at the Fermi level are averaged over about 0.1 eV.", "A label such as Na1 counts that element's sites, in the structure's order.", "The formation energy is relative to bcc Na, fcc Au and diamond Ge."], "structure": {"origin_choice": 2, "cell": {"a": 5.695, "b": 11.044, "c": 6.003}, "sites": [["Na", "2a", 0.25, 0.25, 0.0487], ["Na", "4e", 0.25, 0.0007, 0.6798], ["Au", "2b", 0.25, 0.75, 0.8168], ["Ge", "4e", 0.25, 0.6273, 0.188], ["Ge", "4f", 0.489, 0.25, 0.5417]], "relaxed_in": "r²SCAN", "before_relaxation": {"source": "a calculated one from the Alexandria database", "space_group": "Pmmn", "origin_choice": 2, "cell": {"a": 5.91, "b": 10.919, "c": 6.095}, "sites": [["Na", "2a", 0.25, 0.25, 0.0589], ["Na", "4e", 0.25, 0.0056, 0.673], ["Au", "2b", 0.25, 0.75, 0.8192], ["Ge", "4e", 0.25, 0.6227, 0.1865], ["Ge", "4f", 0.5026, 0.25, 0.5446]]}}, "values": {"formation_energy_eV_per_atom": -0.212, "energy_above_hull_meV_per_atom": 19, "cohesive_energy_eV_per_atom": 2.98, "band_gap_eV": 0.0, "states_at_fermi_level_per_eV_per_atom": 0.06, "unenhanced_sommerfeld_coefficient_mJ_per_K2_per_mol_of_atoms": 0.13, "density_g_per_cm3": 4.89, "volume_Å3_per_atom": 23.6, "magnetic_order": "none", "formation_energy_with_spin_orbit_eV_per_atom": -0.215, "band_gap_with_spin_orbit_eV": 0.0, "states_at_fermi_level_with_spin_orbit_per_eV_per_atom": 0.05, "dimensions_of_bonding": 3, "is_polar": false, "nearest_neighbours_Å": {"Ge–Ge": 2.58, "Au–Ge": 2.61, "Na–Au": 2.89}, "neighbours": {"Na1": "2 Au at 2.96 Å (148° apart), 8 Ge (2 at 3.26, 2 at 3.33 and 4 at 3.46 Å) and 2 Na at 3.53 Å", "Na2": "1 Au at 2.89 Å, 8 Ge at 3.18 to 3.41 Å and 3 Na (1 at 3.53 and 2 at 3.57 Å)", "Au": "4 Ge (2 at 2.61 and 2 at 2.62 Å) and 4 Na (2 at 2.89 and 2 at 2.96 Å)", "Ge1": "3 Ge (2 at 2.58 and 1 at 2.71 Å), 1 Au at 2.61 Å and 6 Na (3 at 3.27, 1 at 3.36 and 2 at 3.46 Å)", "Ge2": "4 Ge (2 at 2.58, 1 at 2.72 and 1 at 2.97 Å), 1 Au at 2.62 Å and 6 Na at 3.18 to 3.41 Å"}, "lowest_mixture_of_other_formulas": [{"formula": "Na2AuGe3", "space_group": "P6_3/mmc", "share_of_atoms": 0.75, "formation_energy_eV_per_atom": -0.236, "structure_is_by_analogy": true}, {"formula": "NaGe", "space_group": "P2_1/c", "share_of_atoms": 0.25, "formation_energy_eV_per_atom": -0.212, "structure_is_from": "the Materials Project"}], "energy_above_that_mixture_meV_per_atom": 19}, "notes_on_the_results": {"notes": ["Another structure of this formula, one built by analogy with a form of K₃AuGe₄, in space group Pmmn too, with much the same sites but 3% larger in volume, lies 5 meV per atom below the crystal. That structure has a formation energy of −0.217 eV per atom and 24.3 Å³ per atom, and is listed with 16 atoms in its primitive cell. On its own mesh of k-points, that structure's gap is 0.4 eV in r²SCAN (a full calculation, which looks between those k-points, may find it up to 1 eV narrower, or closed).", "No moments survive from a start with parallel spins.", "It has no gap, as the valence and conduction bands overlap, by at least 0.23 eV.", "With spin–orbit coupling it has no gap, as the valence and conduction bands overlap by at least 0.19 eV. Without it there is none, as they overlap by at least 0.23 eV. The two overlaps come from different k-points, so a change in them needn't all be the coupling's."]}, "run_times": {"relaxation_and_ground_state": ["The learned potential PET-MAD, first guess at the structure, which DFT may not use (16 atoms): 12 s on 4 vCPUs (AMD EPYC).", "r²SCAN single point, 2 runs (16 atoms): 16 s (90 k-points, light settings) and 31 s (24 k-points, spin-polarised) on 4 vCPUs (Intel Xeon).", "r²SCAN single point, 2 runs (16 atoms): 13 s (90 k-points, spin-polarised, light settings) and 23 s (252 k-points) on 16 vCPUs (Intel Xeon).", "r²SCAN relaxation (16 atoms, 100 k-points, 6 steps): 29 s on 16 vCPUs (Intel Xeon).", "r²SCAN single point with band energies, 3 runs (16 atoms, 144 k-points): from 18 s (bands at 37 k-points) to 48 s (bands at 383 k-points) on 16 vCPUs (Intel Xeon), summing to 1.7 min.", "r²SCAN single point with density of states (16 atoms, 75 k-points, 600-point k-mesh for the density of states): 31 s on 16 vCPUs (Intel Xeon).", "r²SCAN+SOC single point with density of states (16 atoms, 75 k-points, 600-point k-mesh for the density of states): 9.5 min on 16 vCPUs (Intel Xeon).", "r²SCAN+SOC single point with band energies (16 atoms, 75 k-points, bands at 14 k-points): 35 s on 16 vCPUs (Intel Xeon).", "Together these used 3.6 vCPU-hours."]}}